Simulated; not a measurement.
{"formula": "LiCuPu2O8", "space_group": "Cmmm", "property": "magnetic ground state among collinear orders", "method": {"name": "r²SCAN", "program": "dft", "known_error": "On compounds of Ce, Yb and the actinides in our tests, it told rightly whether a magnet has a net moment or is an antiferromagnet in 29 of 41, and gave moments to 30 of 43 that have no magnetic order."}, "notes": ["The moments are spins alone, and a site's is that within a sphere whose radius is about 0.4 of its atom's shortest bond.", "A label such as O1 counts that element's sites, in the structure's order.", "The values with spin–orbit coupling rest on a further run, with no atom moved and the spins started along c. All the others leave it out. A small change in an actinide's spin doesn't show that the coupling matters little.", "A partly filled 5f shell has several states in r²SCAN, and a calculation can end in one that is up to 0.1 eV per atom above the lowest, with another gap and another ranking of the magnetic orders.", "The moments on plutonium are the spins alone, without the orbital moment, which opposes the spin and is usually as large or larger. The real moments on plutonium, and their order, may be quite different, or they may vanish.", "r²SCAN puts the filled 5f levels of plutonium too high and the empty ones too low, which can close a gap.", "Without a U, r²SCAN can turn an insulating oxide or halide with moments into a metal.", "r²SCAN can give a metal moments that are too large, or that the real one lacks, and can choose the wrong order."], "caution": "Some of these results are doubtful; see the notes after them.", "values": {"magnetic_order": "antiferromagnetic", "kind_of_order_is_decided_in_this_method": true, "net_moment_μB_per_formula_unit": 0.0, "site_moments_μB": {"Cu": [0.61, -0.61], "Pu": [1.47, -1.47], "O1": [0.11, -0.11], "O2": [0.13, -0.13], "O3": [0.07, -0.07]}, "with_spin_orbit": {"sizes_of_spin_moments_μB": {"Cu": 0.61, "Pu": 1.34}}, "without_it_on_the_same_k_points": {"sizes_of_spin_moments_μB": {"Cu": 0.61, "Pu": 1.47}}, "list_of_orders": [{"order": "the ground state's order (spins opposed in none of the Pu–Pu pairs at 3.41 Å, none at 3.50 Å, all of the Cu–Pu pairs at 3.65 Å and none at 3.68 Å)", "energy_meV_per_magnetic_atom": -16.9}, {"order": "Cu opposed to Pu (spins opposed in none of the Pu–Pu pairs at 3.41 Å, none at 3.50 Å, all of the Cu–Pu pairs at 3.65 Å and all at 3.68 Å)", "energy_meV_per_magnetic_atom": -8.5}, {"order": "spins opposed in none of the Pu–Pu pairs at 3.41 Å, none at 3.50 Å, half of the Cu–Pu pairs at 3.65 Å and half at 3.68 Å", "energy_meV_per_magnetic_atom": -6.8}, {"order": "parallel spins", "energy_meV_per_magnetic_atom": 0}, {"order": "spins opposed in all of the Pu–Pu pairs at 3.41 Å, none at 3.50 Å, all of the Cu–Pu pairs at 3.65 Å and none at 3.68 Å", "energy_meV_per_magnetic_atom": 6.3}]}, "structure": {"cell": {"a": 6.386, "b": 6.474, "c": 6.913}, "sites": [["Li", "2a", 0, 0, 0], ["Cu", "2d", 0, 0, 0.5], ["Pu", "4l", 0, 0.5, 0.2472], ["O", "4g", 0.3045, 0, 0], ["O", "4h", 0.2938, 0, 0.5], ["O", "8n", 0, 0.2155, 0.2519]], "relaxed_in": "r²SCAN", "starting_structure": "a calculated one from the Alexandria database"}, "ground_state": {"method": "r²SCAN", "program": "dft", "energy_above_hull_meV_per_atom": 70}, "notes_on_the_results": {"notes": ["By their coarse meshes of k-points, the list's energies can be several meV off.", "Spins are parallel out to 3.49 Å, and opposed in all of the Cu–Pu pairs at 3.64 Å and in none at 3.68 Å. The spins form alternating (100) layers, 3.2 Å apart.", "This is the lowest state found from 14 collinear starts. The list's distances and energies, per Cu or Pu atom, are from rougher runs with fewer k-points, on the structure relaxed from parallel spins. With the two compared states relaxed and with the full k-points, this state lies 18.0 meV per Cu or Pu atom below parallel spins. The list leaves out further states, from +0.7 up."]}}